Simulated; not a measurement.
{"title": "The residual resistivity of amorphous Ta30Si45N25", "composition, at.%": {"Ta": 30.0, "Si": 45.0, "N": 25.0}, "series": ["The residual resistivity of amorphous Ta–Si–N with Ta:Si about 2:3", "The residual resistivity of amorphous Ta–Si–N with about 25 at.% N"], "method": "The Kubo–Greenwood formula, summed by our own script on the levels and velocities of plane-wave PAW DFT in VASP 6.6.1, in r²SCAN, PBEsol and LDA, all on structures that PBEsol relaxed at 520 eV on 2×2×2 k-points. Each method has one self-consistent run on each cell, on 8 other inequivalent k-points, at 400 eV, with a Gaussian smearing of 0.1 eV and the PBE PAW datasets N, Si and Ta. The runs have no spin, and no moments were tried. A periodic cell conducts perfectly by itself, so each one's conductivity, as a mean over directions, was summed with an added scattering rate η of 0.1 to 0.5 eV (a Lorentzian's half width), and fitted to 1/(ρ + aη) + cη. The result is the cells' mean ρ, and the extrapolation is our own. The atoms are at rest, so it leaves out phonons, as well as grain boundaries, surfaces, spin–orbit coupling and localisation beyond the cell.", "structures found by": "Three glasses of 140 atoms in a cube were quenched on the learned potential PET-MAD-XS, which has no spin, with every mass set to 40 u. Each random packing was held at 4200 K for 4 ps, cooled to 1260 K at a fixed volume, in 20 ps, and then further at zero pressure. The learned potential PET-MAD relaxed its atoms, and PBEsol then relaxed those and its volume. That is a far faster quench than any real one, and a deposited film may be less dense, differently ordered, partly crystalline or of several phases.", "our tests": "We haven't tested the size of the glass's cell, or the speed of its quench.", "lab check": "This method missed its lab check on glasses. r²SCAN (or PBEsol, for one with moments) was off by a factor of 1.5 on average, where our limit for passing is 1.35, against the measured resistivities of 14 amorphous alloys of transition metals with Si, Al or N. It was too low for 12 of them, and sevenfold too low for the richest in Si. It also put two of Ti with Si in the wrong order, among three pairs that differ only in composition. All were of two elements, only one had N, and none had Cu, Ru, Rh, Ir, B, C, O or two transition metals.", "doubts": ["In our lab check, glasses with 65% of Si or more came out too low, by up to sevenfold.", "Some of these results are doubtful; see the notes after them."], "results": {"r²SCAN": {"the residual resistivity, in µΩ·cm": 286, "the same from each cell alone, µΩ·cm": [298, 280, 280], "the same from η of 0.2 to 0.6 eV, µΩ·cm": 277, "states at the Fermi level, per eV and atom": 0.31}, "PBEsol": {"the residual resistivity, in µΩ·cm": 262, "the same from each cell alone, µΩ·cm": [274, 255, 257], "the same from η of 0.2 to 0.6 eV, µΩ·cm": 255, "states at the Fermi level, per eV and atom": 0.34}, "LDA": {"the residual resistivity, in µΩ·cm": 262, "the same from each cell alone, µΩ·cm": [274, 254, 257], "the same from η of 0.2 to 0.6 eV, µΩ·cm": 254, "states at the Fermi level, per eV and atom": 0.34}}, "the methods' range, as % of their mean": 9, "each element's rough share of the states at the Fermi level within the atoms' spheres, in r²SCAN, %": {"Ta": 76, "Si": 16, "N": 8}, "the relaxed cells, in PBEsol": {"density, g/cm³": 8.36, "shortest and typical distance from an atom of the first element to the nearest of the second, Å": {"N–N": [2.45, 2.68], "N–Ta": [1.92, 2.06], "N–Si": [1.7, 1.8], "Ta–Ta": [2.66, 2.93], "Ta–Si": [2.41, 2.58], "Si–Si": [2.25, 2.41]}}, "the first cell": {"vectors, Å": [[12.427, 0.0, 0.0], [0.0, 12.427, 0.0], [0.0, 0.0, 12.427]], "atoms, Å": [["N", 1.33, 12.22, 8.65], ["N", 10.79, 10.32, 6.93], ["N", 4.43, 0.39, 10.02], ["N", 6.21, 7.35, 9.4], ["N", 11.19, 1.24, 3.24], ["N", 4.23, 5.59, 6.64], ["N", 10.46, 9.65, 4.29], ["N", 7.48, 0.86, 7.86], ["N", 9.68, 11.92, 8.66], ["N", 9.12, 1.93, 4.95], ["N", 12.18, 7.65, 3.68], ["N", 11.51, 1.48, 8.58], ["N", 1.51, 5.47, 7.8], ["N", 3.67, 7.71, 8.16], ["N", 4.52, 6.79, 0.61], ["N", 11.66, 2.76, 5.75], ["N", 7.71, 8.96, 4.43], ["N", 0.82, 3.56, 9.95], ["N", 11.06, 0.0, 5.68], ["N", 4.5, 4.89, 9.85], ["N", 0.17, 6.08, 0.79], ["N", 4.85, 6.13, 3.22], ["N", 1.95, 6.52, 4.9], ["N", 8.45, 11.27, 5.71], ["N", 5.45, 0.85, 0.15], ["N", 2.23, 7.09, 2.2], ["N", 7.04, 0.54, 3.93], ["N", 7.23, 10.99, 2.16], ["N", 9.49, 9.12, 9.4], ["N", 12.1, 7.2, 7.11], ["N", 11.79, 10.81, 9.48], ["N", 5.91, 7.36, 5.35], ["N", 9.45, 8.24, 7.08], ["N", 3.1, 10.39, 10.35], ["N", 0.29, 3.26, 0.43], ["Si", 3.69, 6.09, 1.95], ["Si", 6.64, 2.43, 10.42], ["Si", 10.79, 1.51, 4.89], ["Si", 7.99, 5.25, 4.22], ["Si", 2.75, 10.85, 4.85], ["Si", 2.37, 8.96, 2.33], ["Si", 1.66, 11.69, 2.1], ["Si", 8.8, 6.39, 11.21], ["Si", 3.72, 3.07, 4.8], ["Si", 4.04, 11.32, 9.08], ["Si", 1.02, 6.42, 3.39], ["Si", 0.03, 9.62, 1.31], ["Si", 0.89, 9.87, 6.6], ["Si", 9.81, 5.1, 0.96], ["Si", 6.01, 2.85, 5.95], ["Si", 11.04, 0.29, 0.37], ["Si", 6.75, 9.4, 1.4], ["Si", 10.76, 6.72, 2.91], ["Si", 0.28, 7.9, 10.32], ["Si", 1.02, 2.47, 6.39], ["Si", 9.11, 5.06, 9.02], ["Si", 7.59, 4.9, 1.88], ["Si", 0.36, 11.88, 5.23], ["Si", 1.95, 1.02, 4.74], ["Si", 10.55, 3.71, 6.95], ["Si", 8.55, 3.41, 5.81], ["Si", 0.77, 0.19, 11.67], ["Si", 11.3, 11.9, 2.62], ["Si", 12.21, 5.46, 7.43], ["Si", 5.16, 11.52, 6.56], ["Si", 5.16, 3.14, 2.9], ["Si", 5.87, 0.03, 11.09], ["Si", 10.12, 5.59, 5.12], ["Si", 4.11, 11.57, 3.01], ["Si", 5.16, 10.19, 12.13], ["Si", 11.05, 6.06, 9.95], ["Si", 3.27, 2.47, 7.56], ["Si", 3.86, 0.02, 0.63], ["Si", 3.23, 1.69, 10.39], ["Si", 10.14, 10.92, 5.45], ["Si", 6.08, 6.0, 0.24], ["Si", 5.06, 8.99, 5.11], ["Si", 8.48, 1.74, 1.11], ["Si", 9.15, 2.3, 10.36], ["Si", 2.19, 8.24, 5.19], ["Si", 9.19, 8.95, 11.13], ["Si", 8.85, 11.69, 1.67], ["Si", 8.3, 3.93, 11.86], ["Si", 6.75, 10.37, 9.82], ["Si", 12.23, 4.33, 4.86], ["Si", 2.31, 1.94, 0.16], ["Si", 3.82, 8.01, 11.97], ["Si", 9.19, 11.31, 11.76], ["Si", 6.24, 9.66, 7.53], ["Si", 1.69, 3.65, 3.44], ["Si", 3.56, 3.87, 1.12], ["Si", 2.33, 6.71, 10.55], ["Si", 10.03, 9.53, 1.05], ["Si", 4.69, 9.28, 2.73], ["Si", 9.19, 8.55, 3.57], ["Si", 4.32, 3.65, 11.17], ["Si", 7.41, 5.29, 7.29], ["Si", 10.18, 2.74, 2.51], ["Ta", 8.51, 7.43, 1.29], ["Ta", 12.08, 4.53, 2.13], ["Ta", 8.05, 7.41, 5.82], ["Ta", 3.06, 1.62, 2.57], ["Ta", 6.92, 10.83, 4.29], ["Ta", 11.17, 8.79, 8.28], ["Ta", 0.39, 4.78, 11.58], ["Ta", 6.06, 0.59, 2.13], ["Ta", 11.78, 12.0, 7.8], ["Ta", 6.78, 8.11, 11.28], ["Ta", 6.14, 3.16, 0.46], ["Ta", 5.4, 5.26, 4.95], ["Ta", 8.82, 10.35, 7.82], ["Ta", 7.65, 0.78, 5.88], ["Ta", 1.4, 10.31, 9.24], ["Ta", 7.57, 2.66, 3.52], ["Ta", 6.54, 5.36, 10.04], ["Ta", 8.01, 0.16, 9.66], ["Ta", 10.87, 0.32, 10.25], ["Ta", 5.0, 0.85, 4.75], ["Ta", 2.64, 12.35, 7.05], ["Ta", 2.5, 4.46, 9.25], ["Ta", 1.62, 7.57, 8.13], ["Ta", 8.28, 7.49, 8.74], ["Ta", 0.34, 9.76, 3.83], ["Ta", 3.49, 9.5, 7.02], ["Ta", 2.29, 10.38, 12.23], ["Ta", 7.86, 2.94, 8.19], ["Ta", 5.46, 1.19, 8.16], ["Ta", 5.45, 7.08, 7.42], ["Ta", 0.3, 1.7, 1.79], ["Ta", 4.62, 8.89, 9.61], ["Ta", 11.21, 3.41, 9.37], ["Ta", 11.01, 7.26, 12.34], ["Ta", 11.0, 7.92, 5.49], ["Ta", 1.11, 1.79, 8.89], ["Ta", 6.53, 7.37, 3.33], ["Ta", 5.11, 4.17, 7.93], ["Ta", 1.32, 7.63, 0.28], ["Ta", 10.69, 2.81, 12.33], ["Ta", 11.71, 10.03, 11.33], ["Ta", 2.38, 4.82, 6.02]]}, "notes_on_the_results": {"doubts": ["Its Si atoms have on average 0.6 N within 2.2 Å. So fast a quench keeps much of the melt's chemical order, and a real film may have more such bonds, and another resistivity."]}, "run_times": ["melting and quenching, on the learned potential PET-MAD-XS, 3 runs (140 atoms): 1,328 to 1,565 s each on 4 vCPUs (AMD EPYC).", "relaxations with the learned potential PET-MAD, and not DFT, 3 runs (140 atoms): 25 to 118 s each on 4 vCPUs (AMD EPYC).", "PBEsol relaxation, in VASP, 7 runs (140 atoms): 364 to 2,113 s each on 32 vCPUs (AMD EPYC, Intel Xeon).", "r²SCAN single point with optical matrix elements, in VASP, 3 runs (140 atoms): 663 to 1,049 s each on 32 vCPUs (AMD EPYC, Intel Xeon).", "PBEsol single point with optical matrix elements, in VASP, 3 runs (140 atoms): 337 to 763 s each on 32 vCPUs (AMD EPYC).", "LDA single point with optical matrix elements, in VASP, 3 runs (140 atoms): 393 to 626 s each on 32 vCPUs (AMD EPYC)."]}